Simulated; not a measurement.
{"formula": "La5Mg4Ag4", "space_group": "I4/m", "property": "optical response and colour of a metal", "method": {"name": "r²SCAN", "program": "dft", "known_error": "In our tests on 21 metals, its reflectance near 633 nm missed the measured one by 4 percentage points in the median, but by 19 to 28 in copper, TiN and AuAl₂, and in an earlier test by 38 in VN."}, "notes": ["The spectrum is that of independent particles, without local fields or spin–orbit coupling. The free electrons' damping isn't calculated, but taken as 0.1 eV. The transitions between bands are smeared by 0.1 eV, and their lifetimes, which would smooth peaks and dips, are left out.", "A reflectance is a flat surface's at normal incidence, and the colour is that of its mirror reflection in daylight. They and ε are means over polarisations. The film is free-standing and has that mean ε, and the sunlight is AM1.5G. The sphere is far smaller than the wavelength, and a value for a range is a mean over photon energy. The dip is the lowest clear local minimum from 390 to 750 nm, and its place is only rough.", "r²SCAN puts the filled d bands of Ag too high, so any transitions from them begin too low, in a true metal by some tenths of an eV. r²SCAN misplaces the f levels of La, so the transitions from or to them are unreliable.", "The lowest plasmon is taken as the first energy at which ε₁ rises through zero with an ε₂ under 2, or under 5 if that zero is sharp. The strongest peak of energy loss can lie far higher. Over 8 eV ε₁ often grazes zero, so the plasmon can be many eV wide, and another zero could have counted. Its energy hasn't been tested against measurement."], "structure": {"cell": {"a": 12.041, "c": 4.884}, "sites": [["La", "2a", 0, 0, 0], ["La", "8h", 0.2949, 0.3732, 0], ["Mg", "8h", 0.1005, 0.5798, 0], ["Ag", "8h", 0.0637, 0.2592, 0]], "relaxed_in": "r²SCAN", "starting_structure": "a calculated one from the Alexandria database"}, "values": {"unscreened_plasma_energy_of_free_electrons_eV": 2.39, "least_unscreened_plasma_energy_over_polarisations_eV": 2.24, "polarisation_of_plasmon_and_onset": "along c", "lowest_plasmon_eV": 10.88, "interband_onset_eV": null, "reflectance_percent": {"450 nm": 54, "550 nm": 61, "633 nm": 63, "650 nm": 63}, "permittivity_at_633_nm": {"ε1": -9.1, "ε2": 17}, "dip_in_reflectance": {"wavelength_nm": 390, "reflectance_percent": 47}, "interband_ε2": {"0.5 eV": 85, "0.75 eV": 62, "1 eV": 40, "1.25 eV": 30, "1.5 eV": 24, "2 eV": 16, "3 eV": 7.9, "5 eV": 3.8}, "plasmonic_quality_−ε1/ε2_at_633_nm": 0.54, "colour_CIELAB": {"L*": 82, "a*": -1, "b*": 6, "C*": 7}, "sunlight_absorbed_by_an_opaque_piece_percent": 36, "daylight_through_a_10_nm_film_percent": 30, "width_of_hyperbolic_range_eV": 0.0, "absorption_of_a_small_sphere_in_water_um2_per_um3": {"400 to 700 nm": 24, "700 to 1350 nm": 5.2}, "mean_interband_ε2_from_800_to_2500_nm": 45}, "ground_state": {"method": "r²SCAN", "program": "dft", "energy_above_hull_meV_per_atom": 47, "magnetic_order": "none"}, "notes_on_the_results": {"notes": ["The free electrons' plasma energy is 2.39 eV (2.2 across c and 2.7 along c). The plasmon is given for light polarised along c, where the crystal conducts best. That polarisation's ε₁ first rises through zero at 3.15 eV, but with an ε₂ of 6.2 that is too damped to count as a plasmon. The lowest zero that is sharp, or has little loss, is the plasmon at 10.88 eV.", "Up to 8 eV, the mean ε₂ of the transitions between bands has a local peak of 5.0 at 5.3 eV. For light polarised along c, the ε₂ of the transitions between bands is already over 1 at 0.3 eV, the lowest energy that is looked at, so no onset is given. A clear window, in which it stays under 1 just above the plasmon, is looked for only where the plasmon lies under 5 eV.", "At 633 nm, depending on the polarisation, it reflects 66% across c and 57% along c, a contrast of 10 points by the unrounded values.", "Between 0.5 and 5 eV, a small sphere of it in water absorbs with its most prominent peak at 4.70 eV, where its cross-section for each volume is 112 μm² per μm³ and ε is −2.1 + 3.6i for the polarisation that absorbs most. The sphere's plasmon needs ε₁ near −3.5 and a small ε₂.", "From 3.15 eV to 3.61 eV, ε₁ is negative for one polarisation and positive for another, and that is the widest of several such stretches. But to count as hyperbolic it has to be larger in size than ε₂ in both, and no such range is 0.05 eV wide. Within that stretch it comes nearest at 3.24 eV, where ε is −4.7 + 8.5i across c and 0.64 + 6.9i along c."]}, "run_times": {"this_property": ["r²SCAN single point with independent-particle optics (13 atoms, 180 k-points, 90-point k-mesh for the optics, 243 bands, k·p interpolation between the k-points): 2.5 min on 4 vCPUs (AMD EPYC)."]}}